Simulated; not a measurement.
{"formula": "ScAgInSn", "space_group": "Pmmm", "property": "electric field gradients and quadrupole couplings", "method": {"name": "r²SCAN", "program": "dft", "known_error": "In our tests on 74 crystals, 83 quadrupole couplings of various elements lay typically 10% from the measured ones, and within 25% four times in five, though small ones can be far off."}, "notes": ["The gradients are for atoms at rest. Vzz is the tensor's principal value of largest size. A coupling is the size of eQVzz/h, for the isotope's tabulated quadrupole moment Q (Stone, IAEA, INDC(NDS)-0833, 2021).", "Spin–orbit coupling is left out, which can move the gradients at and beside In and Sn. In our tests it moved some heavy elements' by next to nothing, and Bi's in Bi₂Se₃ by over half.", "The remaining notes are on the crystal's structure and ground state.", "r²SCAN puts grey tin, the reference for Sn, about 0.1 eV per atom too far below white tin, the metal (against the real difference in Mehl et al., arXiv:2010.07168). So a metal's formation energy can be about 0.1 eV too high for each Sn atom, as our fit to measured intermetallics also finds, with a wide scatter. That changes its energy above the hull only where elemental Sn is a competing phase."], "caution": "Some of these results are doubtful; see the notes after them.", "structure": {"cell": {"a": 4.246, "b": 4.33, "c": 4.607}, "sites": [["Sc", "1a", 0, 0, 0], ["Ag", "1g", 0, 0.5, 0.5], ["In", "1d", 0.5, 0, 0.5], ["Sn", "1f", 0.5, 0.5, 0]], "relaxed_in": "r²SCAN", "starting_structure": "a calculated one from the Alexandria database"}, "values": {"sites": {"Sc": {"Vzz_1e21_V_per_m2": 0.52, "asymmetry": 0.68, "isotope": "45Sc", "quadrupole_coupling_size_MHz": 2.75, "highest_NQR_line_MHz": 0.56}, "Ag": {"Vzz_1e21_V_per_m2": 2.45, "asymmetry": 0.5}, "In": {"Vzz_1e21_V_per_m2": 9.54, "asymmetry": 0.77, "Vzz_axis": "along b", "isotope": "115In", "quadrupole_coupling_size_MHz": 178, "highest_NQR_line_MHz": 28.2}, "Sn": {"Vzz_1e21_V_per_m2": 21.5, "asymmetry": 0.28}}}, "ground_state": {"method": "r²SCAN", "program": "dft", "energy_above_hull_meV_per_atom": 17, "magnetic_order": "none"}, "notes_on_the_results": {"notes": ["By Löwdin's projections, In's p orbital along the axis of Vzz holds 0.67 electrons, and the two across it 0.85 each on average. These counts move charge from anions to cations, so they compare only between sites with like neighbours, and to about 0.03 electron. In our tests an imbalance of under 0.2 electron followed the gradient poorly.", "At Sc, Ag and Sn, a coarser mesh of k-points may change the gradient by up to a quarter, or by 0.04 × 10²¹ V/m² where it is small."]}, "run_times": {"this_property": ["r²SCAN single point with electric field gradients, 2 runs (4 atoms): 13 s (4,732 k-points) and 27 s (11,628 k-points) on 16 vCPUs (AMD EPYC).", "r²SCAN single point (4 atoms, 2,420 k-points): 36 s on 4 vCPUs (AMD EPYC).", "Together these used 13 vCPU-minutes."]}}